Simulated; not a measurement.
{"formula": "Ca5SeS4", "space_group": "C2/m", "property": "point defect", "of": {"defect": "Se vacancy"}, "method": {"name": "r²SCAN supercell at one k-point, searched from several starting structures in PBEsol, corrected for its size, and set against HSE06's band edges", "program": "VASP 6.6.1, with our DFT code for the band edges and the permittivity, and pydefect 0.10.1 for the correction", "known_error": "Seven anion vacancies' levels were 0.6 eV from measured ones on average; formation energies were 0.5 eV off for Schottky and Frenkel pairs, nearly all in halides, and a like calculation of neutral oxygen vacancies was 0.8 eV off."}, "notes": ["Charges from +2 to 0 were calculated, in a supercell of 50 atoms whose images lie 10.0 Å apart. There, at one mean-value k-point, away from Γ, VASP relaxed seven defect structures with PBEsol, and then, with r²SCAN, the best at each charge that the defect held. A relaxation stops, often at its first step in the second functional, once it is predicted to gain under 4 meV more in the first or 8 meV in the second, and that gain is counted. One that runs out of steps may have up to 50 meV left. The size correction (after Kumagai and Oba) uses a static permittivity of 10.9 to 11.0 by axis.", "The remaining notes are on the crystal's structure and ground state.", "The gap in r²SCAN is typically 20 to 30% too narrow, by our tests."], "caution": "Some of these results are doubtful; see the notes after them.", "structure": {"cell": {"a": 13.471, "b": 4.06, "c": 9.952, "beta": 119.5}, "sites": [["Ca", "2a", 0, 0, 0], ["Ca", "4i", 0.2022, 0, 0.805], ["Ca", "4i", 0.3968, 0, 0.6038], ["Se", "2c", 0, 0, 0.5], ["S", "4i", 0.2004, 0, 0.298], ["S", "4i", 0.4006, 0, 0.0993]], "relaxed_in": "r²SCAN", "starting_structure": "a calculated one from the Alexandria database"}, "values": {"host_band_gap_eV": 3.23, "stable_charges": [2, 1, 0], "further_charges_may_be_stable": true, "transition_levels": [{"charges": "+2/+1", "above_valence_band_eV": 1.58, "below_conduction_band_eV": 1.66}, {"charges": "+1/0", "above_valence_band_eV": 2.67, "below_conduction_band_eV": 0.56}], "formation_energy_with_fermi_level_at_valence_band_top_eV": {"+2": -3.81, "+1": -2.23, "0": 0.44}, "formation_energy_with_fermi_level_in_mid_gap_eV": -0.62, "growth_for_these_energies": {"favours_the_defect": "most", "chemical_potentials_from_elements_at_0_K_eV": {"Se": -4.65}, "in_equilibrium_with": ["the phases into which the crystal would decompose, in its place", "elemental Ca", "solid CaSe from the Materials Project"]}, "opposite_growth": {"chemical_potentials_from_elements_at_0_K_eV": {"Se": 0.0}, "in_equilibrium_with": ["the phases into which the crystal would decompose, in its place", "elemental Se"], "adds_to_formation_energy_eV": 4.65}, "unpaired_electrons": {"+2": 0, "+1": 1, "0": 0}, "capture_of_a_carrier": {"charge_before": 2, "captures": "electron", "zero_phonon_line_eV": 1.66, "relaxation_energy_eV": 0.54, "mean_phonon_energy_meV": 28, "huang_rhys_factor": 19.6, "classical_barrier_to_nonradiative_capture_eV": 0.57, "emission_peak_if_radiative_eV": 1.11, "emission_width_at_300_K_eV": 0.41}}, "ground_state": {"method": "r²SCAN", "program": "our DFT code", "energy_above_hull_meV_per_atom": 6, "magnetic_order": "none"}, "notes_on_the_results": {"notes": ["Aligned by the mean electrostatic potential, HSE06's valence-band top lies 0.36 eV below r²SCAN's, and its conduction-band bottom 0.21 eV above r²SCAN's, whose gap is 2.66 eV with the supercell's settings. Unless it is said below, a deep level stays put while those edges move, so its depth changes by that edge's shift.", "At a charge of +2, its 6 nearest Ca (at first 2.92 Å away) move about 0.2 Å outwards. At a charge of +1, with one unpaired electron and 60% of the atoms' spin on six Ca, its 6 nearest Ca (at first 2.92 Å away) move about 0.05 Å outwards. At a charge of 0, its 6 nearest Ca (at first 2.92 Å away) move about 0.1 Å inwards.", "These energies put the crystal 6 meV per atom above its competing phases of other formulas, which is within the functional's error, so it is taken as level with them, which narrows the chemical potentials' range or fixes them.", "At a charge of +2 the defect can capture an electron from the conduction-band bottom, which frees 1.66 eV. The atoms then move, by 2.5 amu^½ Å in mass-weighted distance, and give 0.54 eV to phonons, so the emission peaks at 1.11 eV. Of that relaxation, 0.22 eV is the correction for the cell's size, mostly for the ions' polarisation beyond it. The motion and its forces are only those within the cell. By the forces that set off that motion, the phonons' mean energy is 28 meV, and so the Huang–Rhys factor is 20. That makes the band 0.29 eV wide at half its height in the cold, and 0.41 eV at 300 K. The two states' parabolas cross 0.57 eV up, which is the classical barrier to capture without light. Any error in HSE06's gap passes into these energies. Stiff modes rule the phonons' mean energy, so the Huang–Rhys factor is a lower bound. In our tests in GaN, this method's emission peaks were 0.15 to 0.9 eV too low.", "No run was made at a negative charge, since the search stops where PBEsol shows no level of the defect's own for more electrons, so such a state isn't ruled out.", "With the Fermi level less than 2.23 eV above the valence-band top its energy is below zero, so it would form until it had pushed the Fermi level back.", "HSE06 often makes so wide a gap too narrow, by a few tenths of an eV or, in the widest, by over 2 eV, so levels may lie further from one edge or both than is given, and one just inside the true gap may be missed. The edges' error also passes into the formation energies of charged states, and of those with a shallow or localised carrier."]}, "run_times": {"this_property": ["Our DFT code, r²SCAN single point (10 atoms, 48 k-points): 5 s on 4 vCPUs (AMD EPYC).", "Our DFT code, HSE06 single point with band energies (10 atoms, 54 k-points, bands at 2 k-points): 95 s on 16 vCPUs (AMD EPYC).", "Our DFT code, r²SCAN single point with band energies (10 atoms, 108 k-points, bands at 4 k-points): 15 s on 4 vCPUs (AMD EPYC).", "Our DFT code, r²SCAN DFPT Γ-point phonons, permittivity and Born charges with their ground state (10 atoms, 48 k-points, further k-points of its own for the field's response): 38 s on 16 vCPUs (AMD EPYC).", "pydefect, finite-size charge corrections, 8 runs: 2 to 3 s each on 4 vCPUs (AMD EPYC), summing to 20 s.", "Its runs, timed or not, include those on the perfect crystal, and any on an element, but not those behind its hull of competing phases."]}}